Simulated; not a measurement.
{"formula": "MgScGaO4", "space_group": "Imma", "property": "point defect", "of": {"defect": "V on Mg's site"}, "method": {"name": "r²SCAN supercell at one k-point, searched from several starting structures in PBEsol, relaxed in VASP, given its energies by single points in our DFT code, corrected for its size, and set against HSE06's band edges", "program": "VASP 6.6.1 for the supercells' structures, with our DFT code for their energies, our DFT code for the band edges and the permittivity, and pydefect 0.10.1 for the correction", "known_error": "Twenty-nine levels of Ti to Cu, nearly all in tetrahedral semiconductors, were 0.2 eV from measured ones on average, but both in gaps of over 3.5 eV were 0.8 too high; formation energies were 0.5 eV off for Schottky and Frenkel pairs, nearly all in halides, and a like calculation of neutral oxygen vacancies was 0.8 eV off. All those tests but the oxygen vacancies' had VASP's energies for the supercells, and not our DFT code's. The cells weren't relaxed again in our DFT code, which would usually change the energies only slightly. A capture's relaxation and emission peak are more sensitive to that."}, "notes": ["Charges from +3 to −1 were calculated, in a supercell of 84 atoms whose images lie 10.3 Å apart. There, at one mean-value k-point, away from Γ, VASP relaxed 23 defect structures with PBEsol, and then, with r²SCAN, the best at each charge that the defect held. A relaxation stops, often at its first step in the second functional, once it is predicted to gain under 4 meV more in the first or 8 meV in the second, and that gain is counted. One that runs out of steps may have up to 50 meV left. The size correction (after Kumagai and Oba) uses a static permittivity of 11.2 to 12.2 by axis.", "Where V has a partly filled d or f shell, its levels are less sure, since r²SCAN misplaces such a shell.", "The remaining notes are on the crystal's structure and ground state.", "The gap in r²SCAN is typically 20 to 30% too narrow, by our tests."], "caution": "Some of these results are doubtful; see the notes after them.", "values": {"host_band_gap_eV": 4.78, "stable_charges": [3, 2, 1, 0], "transition_levels": [{"charges": "+3/+2", "above_valence_band_eV": 0.96, "below_conduction_band_eV": 3.82}, {"charges": "+2/+1", "above_valence_band_eV": 2.19, "below_conduction_band_eV": 2.58}, {"charges": "+1/0", "above_valence_band_eV": 3.65, "below_conduction_band_eV": 1.13}], "formation_energy_with_fermi_level_at_valence_band_top_eV": {"+3": -6.51, "+2": -5.55, "+1": -3.36, "0": 0.29, "-1": 5.77}, "formation_energy_with_fermi_level_in_mid_gap_eV": -0.97, "growth_for_these_energies": {"favours_the_defect": "most", "chemical_potentials_from_elements_at_0_K_eV": {"V": -1.35, "Mg": -2.35}, "in_equilibrium_with": ["the phases into which the crystal would decompose, in its place", "elemental Ga", "solid MgO from the Materials Project", "solid MgGa₂O₄ from OQMD", "solid MgGaVO₄ from OQMD"]}, "unpaired_electrons": {"+3": 0, "+2": 1, "+1": 2, "0": 3}, "capture_of_a_carrier": {"charge_before": 2, "captures": "electron", "zero_phonon_line_eV": 2.58, "relaxation_energy_eV": 0.9, "mean_phonon_energy_meV": 78, "huang_rhys_factor": 11.6, "classical_barrier_to_nonradiative_capture_eV": 0.78, "emission_peak_if_radiative_eV": 1.68, "emission_width_at_300_K_eV": 0.66}}, "structure": {"cell": {"a": 5.943, "b": 6.068, "c": 8.454}, "sites": [["Mg", "4c", 0.25, 0.25, 0.25], ["Sc", "4a", 0, 0, 0], ["Ga", "4e", 0, 0.25, 0.6293], ["O", "8h", 0, 0.007, 0.2468], ["O", "8i", 0.2435, 0.25, 0.0031]], "relaxed_in": "r²SCAN", "starting_structure": "a calculated one from the Alexandria database"}, "ground_state": {"method": "r²SCAN", "program": "our DFT code", "energy_above_hull_meV_per_atom": 36, "magnetic_order": "none"}, "notes_on_the_results": {"notes": ["Aligned by the mean electrostatic potential, HSE06's valence-band top lies 0.77 eV below r²SCAN's, and its conduction-band bottom 0.38 eV above r²SCAN's, whose gap is 3.63 eV with the supercell's settings. Unless it is said below, a deep level stays put while those edges move, so its depth changes by that edge's shift.", "The formation energies and levels are from single points in our DFT code with r²SCAN, at the same k-point, on the structures that VASP relaxed: the perfect cell's and the defect's at charges of +3, +2, +1, 0 and −1. The elements' energies are our DFT code's too, as the chemical potentials are. The structures, the spins, the orbitals that decide which states count and the relaxation that follows a capture are VASP's. So are r²SCAN's own gap and band edges above.", "At a charge of +3, it has 6 O at 1.91 Å, where Mg had 6 O at 2.09 Å. At a charge of +2, with one unpaired electron and 91% of the atoms' spin on one V, it has 6 O at 1.97 Å, where Mg had 6 O at 2.09 Å. At a charge of +1, with two unpaired electrons and 94% of the atoms' spin on one V, it has 6 O at 2.02 to 2.07 Å, where Mg had 6 O at 2.09 Å. At a charge of 0, with three unpaired electrons and 91% of the atoms' spin on one V, it has 6 O at 2.11 Å, where Mg had 6 O at 2.09 Å.", "These energies put the crystal 36 meV per atom above its competing phases of other formulas, so it is taken as level with them, which narrows the chemical potentials' range or fixes them.", "At a charge of +2 the defect can capture an electron from the conduction-band bottom, which frees 2.58 eV. The atoms then move, by 1.1 amu^½ Å in mass-weighted distance, and give 0.90 eV to phonons, so the emission peaks at 1.68 eV. Of that relaxation, 0.36 eV is the correction for the cell's size, mostly for the ions' polarisation beyond it. The motion and its forces are only those within the cell. By the forces that set off that motion, the phonons' mean energy is 78 meV, and so the Huang–Rhys factor is 12. That makes the band 0.62 eV wide at half its height in the cold, and 0.66 eV at 300 K. The two states' parabolas cross 0.78 eV up, which is the classical barrier to capture without light. Any error in HSE06's gap passes into these energies. Stiff modes rule the phonons' mean energy, so the Huang–Rhys factor is a lower bound. This isn't the light of a transition within V's own d or f shells, which wasn't calculated. In our tests in GaN, this method's emission peaks were 0.15 to 0.9 eV too low.", "O₂ is taken as no richer than at 1000 K and 1 bar, and all else is at 0 K. With the Fermi level less than 3.36 eV above the valence-band top its energy is below zero, so it would form until it had pushed the Fermi level back.", "At a charge of −1, where it isn't stable, the last carriers may be the band's own, which only so small a cell holds near the defect. The size correction reaches 1.7 eV, so the energy at a charge of +3 is less sure. Only the nearest neighbours are listed, so longer bonds may be left out. HSE06 often makes so wide a gap too narrow, by a few tenths of an eV or, in the widest, by over 2 eV, so levels may lie further from one edge or both than is given, and one just inside the true gap may be missed. The edges' error also passes into the formation energies of charged states, and of those with a shallow or localised carrier."]}, "run_times": {"this_property": ["Our DFT code, r²SCAN single point (14 atoms, 4×4×4 k-mesh): 8 s on 4 vCPUs (Intel Xeon).", "Our DFT code, HSE06 single point with band energies (14 atoms, 45 k-points, bands at 2 k-points): 18 s on 16 vCPUs (AMD EPYC).", "Our DFT code, r²SCAN single point with band energies (14 atoms, 5×5×5 k-mesh, bands at 4 k-points): 10 s on 4 vCPUs (Intel Xeon).", "Our DFT code, r²SCAN DFPT Γ-point phonons, permittivity and Born charges with their ground state (14 atoms, 4×4×4 k-mesh, further k-points of its own for the field's response): 21 s on 16 vCPUs (AMD EPYC).", "pydefect, finite-size charge corrections, 25 runs: 1 to 3 s each on 4 vCPUs (AMD EPYC), summing to 40 s.", "Our DFT code, r²SCAN single point, 6 runs (84 atoms, 1 k-point): from 20 s to 1.7 min (spin-polarised, charged cell) on 4 vCPUs (Intel Xeon), summing to 5.2 min.", "Its runs, timed or not, include those on the perfect crystal, and any on an element, but not those behind its hull of competing phases."]}}